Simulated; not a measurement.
{"formula": "ScVCl6", "space_group": "C2/c", "property": "effective masses", "method": {"name": "r²SCAN+U+rVV10 without spin–orbit coupling or phonons, as the bare bands' conductivity masses, averaged over each edge's carriers at 300 K", "program": "The DFT code and BoltzTraP2 26.3.1"}, "notes": ["The layers lie in the ab plane.", "A carrier's mass is the harmonic mean over directions.", "The distance to the next band is the least at one k-point, among the states within 0.1 eV of the edge.", "The moments are held in their order, which a real crystal may have lost at 300 K. Another order, even of nearly the same energy, can halve or double a heavy mass.", "Values are capped at 50 mₑ. A heavier mass is only rough, and the interpolation's noise can make it far too light.", "These masses can depend strongly on the U, and with the same U two codes differed by a quarter in one of our tests. Real carriers in such a crystal may hop as small polarons, which are left out.", "Coordinates of k are in the reciprocal axes of the conventional cell.", "The remaining notes are on the crystal's structure and ground state.", "In our tests on five chlorides and bromides, the gap in r²SCAN with a U was up to 1.5 eV too narrow.", "r²SCAN+U+rVV10 can choose the wrong magnetic order, or give one to a crystal that really has none.", "With a U, an order of the d orbitals can distort a crystal far more than it really does."], "caution": "Some of these results are doubtful; see the notes after them.", "values": {"electron_mass_mₑ": 8.1, "electron_masses_by_direction_mₑ": {"along b": 5.3, "along a": 5.5, "along c": "over 50"}, "electron_mass_within_layers_mₑ": 5.4, "electron_density_of_states_mass_mₑ": 6.3, "effective_density_of_conduction_states_at_300_K_per_cm3": 4e+20, "conduction_bottom_at": "zone-boundary point k = (0, 1, 0)", "distance_to_the_next_conduction_band_of_its_spin_eV": 1.13, "hole_mass_mₑ": 15, "hole_masses_by_direction_mₑ": {"along b": 6.2, "at 6° from a": 33, "at 6° from the normal to the ab plane": "over 50"}, "hole_mass_within_layers_mₑ": 10, "hole_density_of_states_mass_mₑ": 15, "effective_density_of_valence_states_at_300_K_per_cm3": 1.5e+21, "valence_top_at": "zone-boundary point k = (0.5, 0.5, −0.5)", "distance_to_the_next_valence_band_of_its_spin_eV": 0.02}, "structure": {"cell": {"a": 6.188, "b": 10.748, "c": 11.714, "beta": 90.51}, "sites": [["Sc", "4e", 0, 0.1673, 0.25], ["V", "4e", 0, 0.4999, 0.25], ["Cl", "8f", 0.144, 0.3385, 0.3699], ["Cl", "8f", 0.1698, 0.3468, 0.8682], ["Cl", "8f", 0.1859, 0.0063, 0.3675]], "relaxed_in": "r²SCAN+U+rVV10 (U = 1 eV on V)", "starting_structure": "a calculated one, made by putting other elements into a structure from the Materials Project or the Crystallography Open Database and relaxing it with the learned potential PET-OMat"}, "ground_state": {"method": "r²SCAN+U+rVV10", "program": "dft", "energy_above_hull_meV_per_atom": 8, "magnetic_order": "antiferromagnetic", "kind_of_order_is_decided_in_this_method": false}, "notes_on_the_results": {"notes": ["Electrons, whose edge lies at the zone-boundary point k = (0, 1, 0): 5.31 mₑ along b, 5.50 along a and 7100 along c, with a harmonic mean of 8.10. Within the layers the mass runs from 5.31 mₑ along b to 5.50 along a, with a harmonic mean of 5.40. Their density-of-states mass, with all bands and valleys, is 6.32 mₑ. At the edge's own wavevector, the next band of its spin lies 1.16 eV higher. Among the states within 0.1 eV of the edge, that vertical distance falls to about 1.13 eV.", "Holes, whose edge lies at the zone-boundary point k = (0.5, 0.5, −0.5): 6.19 mₑ along b, 32.6 at 6° from a and 100 at 6° from the normal to the ab plane, with a harmonic mean of 14.9. Within the layers the mass runs from 6.19 mₑ along b to 32.8 along a, with a harmonic mean of 10.4. Their density-of-states mass, with all bands and valleys, is 15.2 mₑ. At the edge's own wavevector, the next band of its spin lies 0.28 eV lower. Among the states within 0.1 eV of the edge, that vertical distance falls to about 0.02 eV.", "The gap of these bands, 1.49 eV, is well under HSE06's, 2.91, but HSE06 can overstate the gaps of such compounds, so either may be the nearer.", "The remaining notes are on the crystal's structure and ground state.", "The crystal's relaxation began in space group P-31c with 16 atoms in the primitive cell, and didn't keep that symmetry.", "The magnetic order is undecided, since the lowest states are too close to rank with confidence.", "The gap depends on the order: in r²SCAN+U+rVV10 and on the same k-points, another state, with a net moment of 2.0 μB per formula unit, has a gap that is 0.07 eV narrower."], "on_the_method": {"known_error": "We have no test on magnets or on bands as narrow as its electrons' and holes', whose masses depend strongly on the functional and the U, and whose real carriers often hop as small polarons."}}, "run_times": {"this_property": ["r²SCAN+U+rVV10 single point with band energies, 5 runs (16 atoms, 96 k-points, spin-polarised): from 17 s (bands at 44 k-points) to 2.3 min (bands at 320 k-points) on 16 vCPUs, summing to 6.5 min.", "BoltzTraP2, band interpolation and Boltzmann transport (16 atoms, 6 bands, 262 irreducible k-points): 5 s on 4 vCPUs (AMD EPYC).", "Together these used 1.7 vCPU-hours."]}}